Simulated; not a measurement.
{"formula": "Mg3(BO3)2", "space_group": "R-3c", "property": "effective masses", "method": {"name": "r²SCAN without spin–orbit coupling or phonons, as the bare bands' conductivity masses, averaged over each edge's carriers at 300 K", "program": "The DFT code and BoltzTraP2 26.3.1", "known_error": "In our tests against HSE06 with spin–orbit coupling, r²SCAN's mean masses were 8% off for the electrons of 12 semiconductors and 13% off for the holes of nine, which were mostly too light."}, "notes": ["A carrier's mass is the harmonic mean over directions.", "The distance to the next band is the least at one k-point, among the states within 0.1 eV of the edge.", "The remaining notes are on the crystal's structure and ground state.", "The gap in r²SCAN is typically 20 to 30% too narrow, by our tests."], "values": {"electron_mass_mₑ": 0.46, "electron_masses_by_direction_mₑ": {"in the ab plane": 0.53, "along c": 0.37}, "electron_density_of_states_mass_mₑ": 0.46, "effective_density_of_conduction_states_at_300_K_per_cm3": 7.9e+18, "conduction_bottom_at": "Γ", "distance_to_the_next_conduction_band_eV": 1.91, "hole_mass_mₑ": 1.5, "hole_masses_by_direction_mₑ": {"in the ab plane": 1.1, "along c": 20}, "hole_density_of_states_mass_mₑ": 3.1, "effective_density_of_valence_states_at_300_K_per_cm3": 1.4e+20, "valence_top_at": "Γ", "distance_to_the_next_valence_band_eV": 0.23}, "structure": {"cell": {"a": 8.016, "c": 10.94}, "sites": [["Mg", "18e", 0.3523, 0, 0.25], ["B", "12c", 0, 0, 0.1207], ["O", "36f", 0.0188, 0.1791, 0.3833]], "relaxed_in": "r²SCAN", "starting_structure": "a guess, made by putting other elements into another crystal's structure, and relaxing or resizing it with learned potentials"}, "ground_state": {"method": "r²SCAN", "program": "dft", "energy_above_hull_meV_per_atom": 172, "magnetic_order": "none"}, "notes_on_the_results": {"notes": ["The remaining notes are on the crystal's structure and ground state.", "The crystal lies 172 meV per atom above another structure of this formula, a measured one (COD 9011448) in space group Pnnm."]}, "run_times": {"this_property": ["r²SCAN single point with band energies, 3 runs (22 atoms, 54 k-points): from 10 s (bands at 38 k-points) to 22 s (bands at 22 k-points) on 4 vCPUs (Intel Xeon), summing to 47 s.", "r²SCAN single point with band energies, 4 runs (22 atoms, 54 k-points): from 11 s (bands at 142 k-points) to 15 s (bands at 320 k-points) on 16 vCPUs (AMD EPYC), summing to 50 s.", "BoltzTraP2, band interpolation and Boltzmann transport (22 atoms, 3 bands, 357 irreducible k-points): 12 s on 4 vCPUs (AMD EPYC).", "Together these used 17 vCPU-minutes."]}}